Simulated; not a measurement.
{"formula": "Cs3UNp2S6", "space_group": "C2/m", "property": "a calculation that gave no result", "of": {"calculation": "a Mössbauer calculation", "settings": {"element": "Np"}}, "method": {"name": "a Mössbauer calculation, for the crystal as relaxed in r²SCAN+rVV10", "program": "dft"}, "notes": ["The remaining notes are on the crystal's structure and ground state.", "A partly filled 5f shell has several states in r²SCAN, and a calculation can end in one that is up to 0.1 eV per atom above the lowest, with another gap and another ranking of the magnetic orders.", "The ground state's moments on uranium and neptunium are the spins alone, without the orbital moments that spin–orbit coupling brings. The real moments on uranium and neptunium, and their order, may be quite different, or they may vanish.", "r²SCAN puts the filled 5f levels of uranium and neptunium too high and the empty ones too low, which can close a gap, and then makes its magnetic order unreliable.", "r²SCAN+rVV10 can give a metal moments that are too large, or that the real one lacks, and can choose the wrong order."], "caution": "The crystal's structure or ground state is in some doubt; see the notes after the results.", "structure": {"cell": {"a": 7.224, "b": 12.52, "c": 8.38, "beta": 106.67}, "sites": [["Cs", "2a", 0, 0, 0], ["Cs", "4g", 0, 0.3329, 0], ["U", "2d", 0, 0.5, 0.5], ["Np", "4h", 0, 0.1666, 0.5], ["S", "4i", 0.2302, 0, 0.6852], ["S", "8j", 0.2278, 0.3336, 0.6859]], "relaxed_in": "r²SCAN+rVV10", "starting_structure": "a calculated one from the Alexandria database"}, "ground_state": {"method": "r²SCAN+rVV10", "program": "dft", "energy_above_hull_meV_per_atom": 0, "magnetic_order": "ferromagnetic", "kind_of_order_is_decided_in_this_method": false}, "notes_on_the_results": {"notes": ["It was stopped before it finished.", "The remaining notes are on the crystal's structure and ground state.", "The magnetic order is undecided, since an order that lay near or below parallel spins in rougher runs has no final run on this structure.", "The ground state's bands, in r²SCAN+rVV10, touch or overlap only slightly, and that functional can close a real gap.", "Spin–orbit coupling takes the ground state's density of states at the Fermi level from 0.13 to 0.18 per eV per atom."]}, "run_times": {"this_calculation": ["r²SCAN+rVV10 single point with electric field gradients, with its SCF unconverged, 4 runs (24 atoms, spin-polarised, 800 eV cutoff): from 53 min (144 k-points) to 2.2 h (280 k-points) on 32 vCPUs (Intel Xeon), summing to 6.3 h.", "r²SCAN+rVV10 single point with electric field gradients, out of memory (24 atoms, 280 k-points, spin-polarised, 800 eV cutoff): 4 s on 32 vCPUs (Intel Xeon).", "Together these used 200 vCPU-hours."]}}